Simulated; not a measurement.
{"formula": "KNaBr2", "space_group": "R-3m", "property": "electric field gradients and quadrupole couplings", "method": {"name": "r²SCAN+rVV10", "program": "dft", "known_error": "In our tests on 74 crystals, 83 quadrupole couplings of various elements lay typically 10% from the measured ones, and within 25% four times in five, though small ones can be far off."}, "notes": ["The gradients are for atoms at rest. Vzz is the tensor's principal value of largest size. A coupling is the size of eQVzz/h, for the isotope's tabulated quadrupole moment Q (Stone, IAEA, INDC(NDS)-0833, 2021).", "The remaining notes are on the crystal's structure and ground state.", "The gap of a halide in r²SCAN+rVV10 is typically 25 to 35% too narrow, by our tests."], "structure": {"cell": {"a": 4.373, "c": 21.778}, "sites": [["K", "3a", 0, 0, 0], ["Na", "3b", 0, 0, 0.5], ["Br", "6c", 0, 0, 0.2411]], "relaxed_in": "r²SCAN+rVV10", "starting_structure": "a calculated one from the Alexandria database"}, "values": {"sites": {"K": {"Vzz_1e21_V_per_m2": -0.78, "asymmetry": 0.0, "isotope": "39K", "quadrupole_coupling_size_MHz": 1.14, "highest_NQR_line_MHz": 0.569}, "Na": {"Vzz_1e21_V_per_m2": 0.183, "asymmetry": 0.0, "isotope": "23Na", "quadrupole_coupling_size_MHz": 0.461, "highest_NQR_line_MHz": 0.23}, "Br": {"Vzz_1e21_V_per_m2": -0.3, "asymmetry": 0.0, "Vzz_axis": "along c", "isotope": "79Br", "quadrupole_coupling_size_MHz": 2.2, "highest_NQR_line_MHz": 1.1}}}, "ground_state": {"method": "r²SCAN+rVV10", "program": "dft", "energy_above_hull_meV_per_atom": 13, "magnetic_order": "none"}, "notes_on_the_results": {"notes": ["By Löwdin's projections, Br's p orbital along the axis of Vzz holds 1.92 electrons, and the two across it 1.92 each on average. These counts move charge from anions to cations, so they compare only between sites with like neighbours, and to about 0.03 electron. In our tests an imbalance of under 0.2 electron followed the gradient poorly."]}, "run_times": {"this_property": ["r²SCAN+rVV10 single point with electric field gradients (4 atoms, 392 k-points): 9 s on 4 vCPUs (Intel Xeon).", "r²SCAN+rVV10 single point (4 atoms, 392 k-points): 15 s on 4 vCPUs (Intel Xeon).", "Together these used 96 vCPU-seconds."]}}